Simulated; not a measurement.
{"material": "amorphous SiO₂/largely crystalline HfO₂ with an oxide layer of 75% Tl and 25% Lu", "family": "dipole layers between amorphous silica and largely crystalline hafnia", "design": {"dopant": "Tl", "codopant": "Lu", "share": 25}, "added_cations_1e14_per_cm2": {"Lu": 1.81, "Tl": 5.44}, "method": "Learned potentials made this structure. NEP89 quenched the two films, and PET-MAD relaxed them, and then, with every mass set to 25 u, melted the middle of the stack at 5000 K, held it at 3200 K for 4.5 ps, cooled it to 1400 K in 9 ps and then to 100 K, and relaxed it. r²SCAN at 500 eV (PAW, Γ point, dipole correction) then relaxed it for up to 12 steps, towards 0.12 eV/Å. Atoms tagged 0 stayed where the potentials put them, and those tagged 2 moved as one body. The undoped stacks' and crystalline oxides' values were calculated beforehand in the DFT code, with the same PAW files. A threshold shift is the vacuum step of a blank, which is the same stack with a layer of HfO₂, less this stack's.", "check_against_measurements": "This method missed its check: for six elements, differences between mean shifts were 0.32 V off, where 0.25 was allowed and predicting no change gives 0.44. That supports a large change's direction, and not its size. The other quantities are unchecked. No measured shift was compared for Lu. No measured shift was compared for Tl.", "limits": "There is no silicon channel, gate metal or fixed charge, and the layer was put at the interface by hand. The potentials have no explicit long-range electrostatics. PET-MAD's energies favour large dipoles more than r²SCAN's do, so it probably exaggerates differences between layers. The slab's free faces can set its gap. The melt's height is fixed by an assumed volume for each oxide, which the added thickness mostly repeats.", "note": "This is one small glass. Its step scatters from glass to glass by 0.6 to 1.2 V, depending on the layer, so only the mean of many is a prediction. A state's shares are as the DFT code divides it among the atoms, and another division would give other shares.", "zero_of_the_shifts": "The blank only adds HfO₂ to HfO₂, which should shift nothing, yet its vacuum step lies 0.26 ± 0.05 V from that of the stack with no layer, for an unknown cause. So the zero of these shifts is unsure by about that much, and those from the blank were mostly more negative than the measured ones.", "threshold_shift_of_all_cells_V": {"mean": -0.872, "standard_error": 0.071, "cells": 125, "mean_from_the_stack_with_no_layer": -0.607}, "r2SCAN": {"vacuum_step_hafnia_less_silica_eV": 1.146, "slab_gap_eV": 2.502, "highest_filled_state_shares": {"O": 0.68, "Si": 0.0, "Hf": 0.05, "Lu": 0.01, "Tl": 0.26}, "lowest_empty_state_shares": {"O": 0.63, "Si": 0.25, "Hf": 0.0, "Lu": 0.0, "Tl": 0.12}, "threshold_shift_V": -2.971, "largest_force_left_eV_per_angstrom": 0.358, "dopants": {"Lu": {"effective_coordination_number": 4.33, "oxygen_bond_angstrom": 2.129, "share_of_its_oxygens_on_Si": 0.56, "share_of_its_oxygens_on_Hf": 0.44}, "Tl": {"effective_coordination_number": 4.66, "oxygen_bond_angstrom": 2.707, "share_of_its_oxygens_on_Si": 0.6, "share_of_its_oxygens_on_Hf": 0.52}}, "Si_O_Si_bridges": 41, "oxygens_on_one_Si": 12, "O_O_bonds": 0}, "structure_from_the_learned_potentials": {"cell_angstrom": [10.5, 10.5, 29.0], "elements": "O Si O O O O O O Si Si O O O Si O O O Si O O Si O O O Si Si O Si Si Si Si O O O O O O Si Si O Si O Si O O O O O Si Si O O O Si O O O Si O O Si O Si O O Si Si O O O O O Hf O O O Hf O O O O O O O O O Hf O Hf O O O O O O O Hf O O O O O Hf O Hf O O O Hf O Hf Hf Hf O O O Hf O Hf Hf O O O Hf Hf O Hf O Hf O O Hf O O O Hf O Hf Hf Hf O Hf O O Lu Tl O O Tl Tl O O Tl O Lu Tl O Tl", "tags": "11000011000111110101000110110001100010001001010111000100100101010110100021211122221122221212212211122111121222221212111121122122212211111212211111111111111111", "positions_angstrom": [[0.412, 1.956, 12.813], [0.64, 1.294, 9.204], [7.84, 9.416, 5.663], [8.157, 5.403, 7.453], [1.144, 0.239, 5.91], [3.814, 4.537, 5.65], [8.183, 9.119, 9.771], [7.09, 0.901, 9.518], [5.002, 1.686, 6.186], [2.759, 5.348, 6.613], [5.724, 2.92, 5.44], [4.892, 1.536, 12.84], [5.684, 9.308, 10.408], [2.266, 9.447, 13.941], [6.986, 4.782, 11.274], [5.327, 6.624, 12.418], [7.448, 3.324, 8.961], [8.468, 5.388, 11.345], [1.737, 1.59, 8.032], [2.607, 8.501, 10.631], [8.158, 5.497, 5.825], [0.932, 2.723, 5.712], [3.029, 6.828, 6.032], [9.192, 4.92, 9.927], [8.105, 4.88, 14.263], [9.995, 9.21, 8.716], [10.402, 8.692, 10.353], [1.254, 2.016, 11.539], [6.322, 9.556, 6.229], [4.019, 7.942, 6.647], [8.679, 4.283, 8.503], [5.036, 5.724, 10.043], [8.519, 7.015, 11.295], [1.177, 5.092, 6.512], [6.14, 9.698, 7.847], [0.122, 8.522, 5.667], [8.721, 9.542, 12.406], [4.744, 5.787, 8.509], [5.435, 4.437, 5.894], [9.903, 0.354, 8.765], [5.494, 5.301, 11.589], [5.652, 0.36, 5.569], [0.051, 3.935, 6.29], [4.527, 4.126, 12.126], [9.838, 3.474, 7.685], [5.17, 2.474, 10.256], [8.956, 8.503, 7.703], [1.296, 0.379, 10.552], [1.326, 9.258, 11.143], [6.275, 2.229, 9.103], [4.578, 7.365, 8.084], [5.369, 8.294, 5.815], [9.338, 4.465, 5.336], [8.804, 8.577, 11.224], [8.583, 6.984, 5.425], [2.973, 9.179, 6.557], [0.472, 2.565, 10.163], [1.333, 9.26, 6.514], [5.412, 1.902, 7.731], [2.816, 2.323, 11.413], [9.041, 8.372, 6.081], [2.198, 8.265, 15.016], [1.845, 1.586, 6.412], [8.196, 6.33, 15.111], [5.596, 4.886, 7.456], [4.414, 2.565, 11.735], [6.757, 9.836, 9.379], [3.397, 1.702, 6.003], [8.945, 3.971, 15.342], [3.217, 5.222, 8.196], [0.969, 8.95, 8.07], [6.674, 5.241, 5.196], [6.639, 7.799, 23.378], [0.11, 5.077, 17.554], [0.095, 6.06, 23.752], [0.595, 1.259, 17.674], [8.137, 7.689, 19.596], [9.71, 2.51, 20.198], [2.537, 9.556, 23.799], [5.342, 9.548, 23.748], [2.855, 4.301, 21.975], [0.136, 4.312, 21.788], [3.34, 5.732, 16.564], [8.38, 0.692, 18.428], [2.537, 6.05, 23.793], [8.111, 0.802, 21.987], [6.637, 0.799, 23.375], [7.783, 9.552, 23.805], [10.245, 0.735, 19.289], [0.142, 0.803, 21.791], [4.526, 4.173, 18.53], [0.087, 2.563, 23.742], [2.861, 0.801, 21.984], [3.709, 9.257, 20.214], [5.392, 7.793, 21.79], [8.114, 7.806, 21.994], [4.162, 0.875, 14.699], [8.463, 4.243, 18.718], [6.423, 2.354, 19.647], [5.385, 4.298, 21.782], [2.531, 2.555, 23.794], [4.279, 2.57, 15.63], [7.179, 0.568, 19.979], [8.926, 9.602, 20.253], [6.407, 4.336, 19.156], [0.144, 7.817, 21.799], [4.463, 9.823, 15.873], [8.108, 4.307, 21.982], [3.975, 6.05, 22.265], [7.778, 2.552, 23.793], [9.226, 6.056, 22.278], [1.388, 4.304, 23.371], [8.754, 5.214, 16.978], [5.39, 0.795, 21.787], [0.851, 9.494, 19.33], [5.34, 6.044, 23.744], [6.983, 7.751, 16.076], [3.874, 6.251, 20.157], [3.817, 7.817, 16.265], [2.862, 5.306, 18.527], [5.336, 2.551, 23.741], [9.28, 6.198, 20.222], [5.294, 6.978, 15.204], [1.393, 7.806, 23.382], [1.388, 0.805, 23.376], [6.569, 6.415, 19.706], [3.977, 9.552, 22.27], [7.783, 6.049, 23.803], [9.221, 2.556, 22.268], [3.045, 7.703, 18.236], [0.093, 9.564, 23.762], [3.972, 2.552, 22.264], [7.7, 9.444, 15.646], [8.374, 7.258, 17.637], [6.505, 9.217, 19.681], [10.448, 4.458, 19.525], [1.125, 9.264, 12.721], [6.633, 4.3, 23.37], [1.929, 8.049, 19.949], [9.23, 9.556, 22.282], [2.862, 7.804, 21.987], [4.977, 7.848, 19.459], [6.639, 4.869, 17.148], [1.291, 6.181, 19.671], [4.457, 8.303, 11.725], [0.966, 2.958, 15.818], [6.586, 4.426, 14.138], [1.792, 3.683, 19.049], [10.309, 9.393, 16.381], [8.462, 1.414, 13.057], [2.198, 0.447, 14.57], [8.979, 4.955, 12.82], [7.217, 1.174, 16.33], [3.722, 9.499, 13.194], [5.082, 4.62, 15.735], [3.161, 1.603, 18.347], [5.549, 7.943, 17.545], [3.72, 10.459, 9.126]]}, "structure_after_r2SCAN": {"cell_angstrom": [10.5, 10.5, 29.0], "elements": "O Si O O O O O O Si Si O O O Si O O O Si O O Si O O O Si Si O Si Si Si Si O O O O O O Si Si O Si O Si O O O O O Si Si O O O Si O O O Si O O Si O Si O O Si Si O O O O O Hf O O O Hf O O O O O O O O O Hf O Hf O O O O O O O Hf O O O O O Hf O Hf O O O Hf O Hf Hf Hf O O O Hf O Hf Hf O O O Hf Hf O Hf O Hf O O Hf O O O Hf O Hf Hf Hf O Hf O O Lu Tl O O Tl Tl O O Tl O Lu Tl O Tl", "tags": "11000011000111110101000110110001100010001001010111000100100101010110100021211122221122221212212211122111121222221212111121122122212211111212211111111111111111", "positions_angstrom": [[0.317, 2.112, 12.793], [0.65, 1.286, 9.218], [7.84, 9.416, 5.663], [8.157, 5.403, 7.453], [1.144, 0.239, 5.91], [3.814, 4.537, 5.65], [8.234, 9.244, 9.75], [6.985, 0.921, 9.57], [5.002, 1.686, 6.186], [2.759, 5.348, 6.613], [5.724, 2.92, 5.44], [5.054, 1.861, 12.789], [5.716, 9.226, 10.394], [2.451, 9.937, 13.825], [7.055, 4.71, 11.326], [5.476, 6.661, 12.405], [7.448, 3.324, 8.961], [8.504, 5.419, 11.268], [1.737, 1.59, 8.032], [2.625, 8.497, 10.733], [8.158, 5.497, 5.825], [0.932, 2.723, 5.712], [3.029, 6.828, 6.032], [9.25, 4.876, 9.895], [8.494, 5.446, 14.22], [9.995, 9.21, 8.716], [10.419, 8.709, 10.379], [1.212, 2.153, 11.568], [6.322, 9.556, 6.229], [4.019, 7.942, 6.647], [8.679, 4.283, 8.503], [5.194, 5.755, 9.992], [8.359, 7.003, 10.912], [1.177, 5.092, 6.512], [6.14, 9.698, 7.847], [0.122, 8.522, 5.667], [8.649, 9.272, 12.476], [4.744, 5.787, 8.509], [5.435, 4.437, 5.894], [9.903, 0.354, 8.765], [5.591, 5.357, 11.557], [5.652, 0.36, 5.569], [0.051, 3.935, 6.29], [4.462, 4.309, 12.025], [9.838, 3.474, 7.685], [5.083, 2.601, 10.171], [8.956, 8.503, 7.703], [1.326, 0.385, 10.507], [1.35, 9.318, 11.191], [6.242, 2.267, 9.105], [4.578, 7.365, 8.084], [5.369, 8.294, 5.815], [9.338, 4.465, 5.336], [8.782, 8.516, 11.157], [8.583, 6.984, 5.425], [2.973, 9.179, 6.557], [0.51, 2.598, 10.122], [1.333, 9.26, 6.514], [5.412, 1.902, 7.731], [2.792, 2.408, 11.459], [9.041, 8.372, 6.081], [2.584, 8.853, 14.985], [1.845, 1.586, 6.412], [8.647, 7.013, 14.782], [5.596, 4.886, 7.456], [4.39, 2.748, 11.662], [6.75, 9.848, 9.385], [3.397, 1.702, 6.003], [9.438, 4.71, 15.327], [3.217, 5.222, 8.196], [0.969, 8.95, 8.07], [6.674, 5.241, 5.196], [7.498, 8.791, 23.057], [0.756, 5.997, 17.272], [0.954, 7.053, 23.43], [1.405, 2.235, 17.366], [8.95, 8.7, 19.219], [10.512, 3.503, 19.88], [3.396, 10.549, 23.477], [6.201, 10.54, 23.426], [3.714, 5.294, 21.653], [0.995, 5.304, 21.467], [4.018, 6.562, 16.346], [9.171, 1.734, 18.123], [3.396, 7.043, 23.471], [8.97, 1.794, 21.666], [7.496, 1.792, 23.053], [8.642, 10.545, 23.483], [11.039, 1.729, 18.988], [1.001, 1.796, 21.47], [5.251, 4.969, 18.173], [0.946, 3.556, 23.421], [3.72, 1.794, 21.662], [4.493, 10.217, 19.89], [6.251, 8.786, 21.468], [8.973, 8.799, 21.672], [4.234, 1.617, 14.662], [9.116, 5.267, 18.555], [7.19, 3.337, 19.377], [6.244, 5.29, 21.46], [3.39, 3.548, 23.472], [4.533, 3.275, 15.611], [7.971, 1.556, 19.687], [9.729, 10.604, 19.923], [7.096, 5.346, 18.991], [1.003, 8.81, 21.477], [4.748, 10.692, 15.777], [8.967, 5.3, 21.66], [4.834, 7.043, 21.944], [8.637, 3.545, 23.472], [10.085, 7.049, 21.956], [2.246, 5.297, 23.05], [9.357, 6.181, 16.777], [6.25, 1.787, 21.465], [1.634, 10.463, 18.981], [6.199, 7.036, 23.422], [7.554, 8.614, 15.642], [4.822, 7.103, 19.842], [4.391, 8.638, 16.025], [3.638, 6.23, 18.343], [6.195, 3.544, 23.419], [10.111, 7.244, 19.881], [5.827, 8.099, 14.736], [2.252, 8.799, 23.06], [2.247, 1.798, 23.055], [7.396, 7.459, 19.422], [4.836, 10.544, 21.949], [8.642, 7.042, 23.481], [10.08, 3.549, 21.947], [3.799, 8.562, 18.028], [0.952, 10.557, 23.441], [4.831, 3.544, 21.942], [8.029, 10.423, 15.201], [9.045, 8.25, 17.251], [7.282, 10.23, 19.262], [11.184, 5.453, 19.243], [1.191, 9.531, 12.76], [7.492, 5.293, 23.048], [2.68, 9.045, 19.69], [10.089, 10.549, 21.961], [3.721, 8.796, 21.665], [5.777, 8.82, 19.129], [7.272, 5.905, 16.989], [2.114, 7.122, 19.446], [4.532, 8.377, 11.873], [1.546, 4.064, 15.634], [6.984, 4.933, 14.227], [2.514, 4.631, 18.764], [10.865, 10.614, 16.146], [8.265, 1.109, 13.021], [2.33, 0.973, 14.36], [9.208, 5.286, 12.699], [7.65, 2.203, 16.22], [3.796, 9.948, 12.934], [5.585, 5.18, 15.866], [3.937, 2.527, 18.286], [6.222, 8.785, 17.176], [3.722, 10.401, 9.222]]}, "run_times": ["melt and quench of 2 cells with the learned potential PET-MAD, 64 runs (158 atoms): 1,978 to 5,809 s each on 4 vCPUs (AMD EPYC, Intel Xeon).", "r²SCAN relaxation, 126 runs (158 atoms): 113 to 1,008 s each on 16 vCPUs (AMD EPYC, Intel Xeon).", "HSE06 single point, 3 runs (158 atoms): 393 to 486 s each on 16 vCPUs (AMD EPYC)."]}